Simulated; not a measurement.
{"formula": "GeSi", "space_group": "Pmma", "property": "relaxed structure and formation energy", "method": {"name": "r²SCAN", "program": "dft", "known_error": "On alloys and other crystals with few anions or none in our tests, it missed measured formation enthalpies by 0.05 eV per atom and volumes by 1.5% on average. Its competing phases and elements may have used one too. Put on one zero, their energies agreed within 0.13 meV per atom in nine of ten, but about one magnetic run in fifty ended in another state."}, "notes": ["A learned potential took the relaxation's first steps, and DFT finished it. No distortion of lower symmetry was looked for, except any that an order of spins or orbitals brings, so the crystal may be unstable against one.", "The hull is built from a list of measured and predicted phases of these elements, in the same method. Most of those were relaxed by a learned potential and then loosely by DFT, which in a few left the potential's cell as it was.", "The formation energy is relative to diamond Ge and diamond Si."], "caution": "Some of these results are doubtful; see the notes after them.", "values": {"formation_energy_eV_per_atom": 0.01, "energy_above_hull_meV_per_atom": 10, "cohesive_energy_eV_per_atom": 4.26, "band_gap_eV": 0.57, "gap_is_direct": false, "least_direct_gap_eV": 0.8, "density_g_per_cm3": 3.91, "volume_Å3_per_atom": 21.36, "magnetic_order": "none", "dimensions_of_bonding": 3, "is_polar": false, "nearest_neighbours_Å": {"Si–Si": 2.37, "Ge–Si": 2.4}, "neighbours": {"Ge": "2 Si at 2.40 Å and 2 Ge at 2.44 Å", "Si": "2 Si at 2.37 Å and 2 Ge at 2.40 Å"}, "lowest_mixture_of_other_formulas": [{"formula": "Ge", "share_of_atoms": 0.5}, {"formula": "Si", "share_of_atoms": 0.5}], "energy_above_that_mixture_meV_per_atom": 10}, "measured": ["Measured on Si0.5Ge0.5 (alloy, amorphous): optical gap 1.43 eV (film, hydrogenated a-Si,Ge:H, about 50 at.% Ge, magnetron sputtered, Tauc plot).", "Measured on Si0.5Ge0.5 (alloy, amorphous): optical gap 1.45 eV (film, hydrogenated a-Si,Ge:H, about 50 at.% Ge, glow discharge, Tauc plot)."], "structure": {"cell": {"a": 3.922, "b": 3.927, "c": 5.549}, "sites": [["Ge", "2e", 0.25, 0, 0.1306], ["Si", "2f", 0.25, 0.5, 0.38]], "relaxed_in": "r²SCAN", "before_relaxation": {"source": "a calculated one from the Alexandria database", "space_group": "Pmma", "cell": {"a": 3.955, "b": 3.962, "c": 5.594}, "sites": [["Ge", "2e", 0.25, 0, 0.1315], ["Si", "2f", 0.25, 0.5, 0.3809]]}}, "notes_on_the_results": {"notes": ["With a gap as narrow as this crystal's, r²SCAN can put the wrong valley lowest, as it does in Ge.", "Another structure of this formula, one from the Materials Project in space group P2_1, lies 1 meV per atom below the crystal, which counts as a tie, and has nearly the same volume.", "No moments survive from a start with parallel spins.", "The band gap is indirect, from Γ to a point near k = (0.47, 0.5, 0). The least direct gap lies at Γ. Here k is in the reciprocal axes of the conventional cell.", "At its size, the gap in r²SCAN is typically 20 to 40% too narrow, by our tests, and can be under half the real one."]}, "run_times": {"relaxation_and_ground_state": ["The learned potential PET-MAD, first guess at the structure, which DFT may not use (4 atoms): 13 s on 4 vCPUs (Intel Xeon).", "r²SCAN single point, 2 runs (4 atoms): 6 s (420 k-points) and 7 s (96 k-points, spin-polarised) on 4 vCPUs (AMD EPYC).", "r²SCAN relaxation (4 atoms, 216 k-points, 5 steps): 9 s on 4 vCPUs (AMD EPYC).", "r²SCAN single point with band energies, 3 runs (4 atoms, 240 k-points): from 4 s (bands at 45 k-points) to 9 s (bands at 251 k-points) on 4 vCPUs (AMD EPYC), summing to 17 s.", "Together these used 3.5 vCPU-minutes."]}}